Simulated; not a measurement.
{"formula": "AgUSe3", "space_group": "R-3", "property": "electric field gradients and quadrupole couplings", "method": {"name": "r²SCAN+rVV10", "program": "dft", "known_error": "In our tests on 74 crystals, none a known magnet or with a U, 83 quadrupole couplings lay typically 10% from the measured ones, but small ones can be far off, and in four salts with nearly degenerate d orbitals Fe's Mössbauer splittings were mostly 1.6 to 3 times too large."}, "notes": ["The gradients are for atoms at rest. Vzz is the tensor's principal value of largest size.", "Spin–orbit coupling is left out, which can move the gradients at and beside U. In our tests it moved some heavy elements' by next to nothing, and Bi's in Bi₂Se₃ by over half.", "The gradients are those of the magnetic state, whose order, uneven filling of the orbitals or slight distortion can give a site a gradient or an asymmetry that the structure's symmetry forbids. Where it makes a site's atoms differ, the largest is given.", "The remaining notes are on the crystal's structure and ground state.", "A partly filled 5f shell has several states in r²SCAN, and a calculation can end in one that is up to 0.1 eV per atom above the lowest, with another gap and another ranking of the magnetic orders.", "The ground state's moments on uranium are the spins alone, without the orbital moments that spin–orbit coupling brings. The real moments on uranium, and their order, may be quite different, or they may vanish.", "r²SCAN puts the filled 5f levels of uranium too high and the empty ones too low, so the real gap may be much wider than r²SCAN's.", "With spin–orbit coupling a gap in r²SCAN+rVV10 is usually too narrow, so it needn't be nearer the real one than the gap without.", "r²SCAN+rVV10 can choose the wrong magnetic order, or give one to a crystal that really has none."], "caution": "The crystal's structure or ground state is in some doubt; see the notes after the results.", "structure": {"cell": {"a": 7.032, "c": 18.502}, "sites": [["Ag", "6c", 0, 0, 0.1505], ["U", "6c", 0, 0, 0.3367], ["Se", "18f", 0.0085, 0.3549, 0.9172]], "relaxed_in": "r²SCAN+rVV10", "starting_structure": "a calculated one from the Alexandria database"}, "values": {"sites": {"Ag": {"Vzz_1e21_V_per_m2": 0.76, "asymmetry": 0.0, "Vzz_axis": "along c"}, "U": {"Vzz_1e21_V_per_m2": null}, "Se": {"Vzz_1e21_V_per_m2": -6.09, "asymmetry": 0.2}}}, "ground_state": {"method": "r²SCAN+rVV10", "program": "dft", "energy_above_hull_meV_per_atom": 59, "magnetic_order": "antiferromagnetic", "kind_of_order_is_decided_in_this_method": false}, "notes_on_the_results": {"notes": ["In 10²¹ V/m², Vzz comes out as +7.53 (asymmetry 0.00) at U. That isn't given as a value, since the f shell may be partly filled, and this calculation can't be relied on for which of its orbitals are filled.", "By Löwdin's projections, Ag's d orbitals hold 9.85 electrons, and dxy + dx²−y² − (dxz + dyz)/2 − dz² is 0.00, with z along the axis of Vzz. These counts move charge from anions to cations, so they compare only between sites with like neighbours, and to about 0.03 electron. A positive imbalance makes Vzz more positive, but uneven p orbitals, which aren't counted, often outweigh it.", "The remaining notes are on the crystal's structure and ground state.", "The magnetic order is undecided, since the states that were compared may fill their orbitals differently.", "An earlier run with moments ended about 44 meV per atom below the ground state that is given, in a state of the electrons that the final runs didn't find again. So the crystal's energy is probably too high by about that, and the differences between its magnetic orders are in doubt."]}, "run_times": {"this_property": ["r²SCAN+rVV10 single point with electric field gradients (10 atoms, 162 k-points, spin-polarised): 39 s on 16 vCPUs (AMD EPYC).", "r²SCAN+rVV10 single point (10 atoms, 162 k-points, spin-polarised): 93 s on 16 vCPUs (Intel Xeon).", "Together these used 35 vCPU-minutes."]}}